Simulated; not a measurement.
{"conductor": "WSi2 (C11b)", "space_group": "I4/mmm (139)", "shape": "a free-standing wire along [100]", "atoms_in_the_bare_cut's_repeat": "W2Si2", "nominal_diameter_nm_at_r²SCAN's_lattice": 0.46, "series": ["The wires of WSi2 (C11b) along [100]"], "about": "The ballistic conductance counts the channels that are open along the current, with the atoms at rest. It's the most that this perfect periodic structure could pass, with ideal contacts, and isn't a resistivity: a real line conducts far less once it's longer than a mean free path, and roughness can scatter its surface's states most.", "method": "Plane-wave PAW DFT in VASP, in r²SCAN, PBEsol, RPBE and PBEsol+SOC, at 450 eV, with the datasets Si and W_sv, about 11 Å of vacuum and no dipole correction. The structure is r²SCAN's, and in PBEsol and RPBE it's scaled evenly to that method's own bulk volume, without being relaxed again. PBEsol+SOC adds spin–orbit coupling to PBEsol's converged potential from a run with no spin, without further self-consistency. The self-consistent run, which gives the work function, has a Gaussian smearing of 0.06 eV, and k-points that span 60 Å or more. In its fixed potential we took the bands and their slopes at 116 k-points in r²SCAN, on a mesh that is 8 times as fine near the Fermi level. Our own script then continued each level linearly across its cell of that mesh, found the chemical potential at 300 K, and averaged the number of open channels over the electrons' energies. The bulk's values are calculated likewise, along the same direction. The nominal diameter and cross-section are those of a cylinder that holds the conductor's atoms at the bulk's mean volume for an atom. The excess energy is at 0 K, over as much of the bulk crystal as its atoms make, with the rest as W metal. That is a lower bound, as the conductor may form a richer compound before it can stand beside that element. 1 fΩ m² is 10⁻¹⁵ Ω m², and one quantum is 77.5 µS.", "structure_found_by": "Of the round cuts of about this diameter through the crystal, we took the one that breaks the fewest bonds for its girth and keeps near the formula, by a count of bonds and not by DFT. It keeps r²SCAN's bulk lattice along its axis, in the shortest repeat. PBEsol relaxed all its atoms, both as cut and from a shaken start with no symmetry. The shaken one ended no lower, to within 4 meV, so r²SCAN then relaxed the other. Longer repeats and other packings weren't searched, so it needn't be the lowest form, and a real wire might reconstruct or break up. r²SCAN's relaxation has 0.1 eV of smearing, and k-points that span 40 Å or more. With those it also tried a start with parallel moments and one with mixed signs. The cell is 0.053 eV lower with moments, so it was relaxed again with them, and the other methods start from those. Each method's final run also started from larger moments, whose state is taken, with no further relaxation, if it's over 3 meV lower. r²SCAN was also searched again with its final run's settings, from parallel and mixed moments, and the lowest settled state is taken if it's over 3 meV lower, in that method alone and with no further relaxation. Another magnetic order may be lower still.", "tests": "Our sums gave free electrons' exact conductance within 1% in one, two and three dimensions, but they can miscount at a node or a small gap, usually upwards, unless the mesh there is very fine. Several metals' bulk conductances are within about 1% of those that a second code, our DFT code, gave by another method, and CoSi's and CuAl2's within 3%. A finer mesh moved most tested bulks' by at most about 1%. In six wires, of Cu, Ru, Mo, NiAl, CoSi and NbAs, a cutoff of 600 eV, 5 Å more vacuum or denser k-points in the self-consistent run moved r²SCAN's conductance by at most 1.3%, its excess energy by 0.2% and its work function by 0.09 eV (2%). Two other settings matter more. ", "lab_check": "The conductance hasn't been checked against measurements. The work functions missed our check, on 24 clean faces of ten elements, in films of 1.5 nm or more, against Derry, Kern and Worth's recommended values (as arXiv:1902.07811 quotes them). On average r²SCAN's were 0.28 eV (5.9%) off, PBEsol's 0.20 eV (4.2%) and RPBE's 0.41 eV (8.7%), mostly too low, where our mark was 5%. Their changes between faces were 38 to 43% off, against a mark of 35%, though about 89% had the right sign.", "doubts": ["Some of these results are doubtful; see the notes after them."], "results": {"r²SCAN": {"ballistic_conductance_along": {"[100]": {"in_quanta_of_2e2_over_h": 2.01, "per_area_of_the_cross_section_per_fOhm_m2": 0.93, "the_bulk's_per_fOhm_m2": 0.129, "over_the_bulk's": 7.22, "quanta_with_the_chemical_potential_shifted_by_eV": {"-0.1": 2.02, "+0.1": 2.17, "+0.2": 2.38}, "percent_in_the_up_spin": 25, "conductivity_over_the_bulk's_if_all_states_had_one_lifetime": 10.3}}, "density_of_states_at_the_chemical_potential_per_eV_and_atom_of_the_conductor": 0.217, "the_bulk's_density_of_states": 0.0638, "work_function_eV": 4.23, "excess_energy_eV_per_atom": 2.059, "excess_energy_per_nominal_surface_J_m2": 2.83, "moments_in_the_atoms'_spheres_muB": {"least": 0.06, "most": 0.51, "sum": 1.14}}, "PBEsol": {"lengths_scaled_by": 0.9988, "ballistic_conductance_along": {"[100]": {"in_quanta_of_2e2_over_h": 3.96, "per_area_of_the_cross_section_per_fOhm_m2": 1.84, "the_bulk's_per_fOhm_m2": 0.136, "over_the_bulk's": 13.5, "quanta_with_the_chemical_potential_shifted_by_eV": {"-0.2": 3.96, "-0.1": 3.72, "+0.1": 4.0, "+0.2": 3.92}, "conductivity_over_the_bulk's_if_all_states_had_one_lifetime": 13.4}}, "density_of_states_at_the_chemical_potential_per_eV_and_atom_of_the_conductor": 0.724, "the_bulk's_density_of_states": 0.073, "work_function_eV": 4.22, "excess_energy_eV_per_atom": 2.156, "excess_energy_per_nominal_surface_J_m2": 2.97, "moments_in_the_atoms'_spheres_muB": "none"}, "RPBE": {"lengths_scaled_by": 1.0097, "ballistic_conductance_along": {"[100]": {"in_quanta_of_2e2_over_h": 3.68, "per_area_of_the_cross_section_per_fOhm_m2": 1.67, "the_bulk's_per_fOhm_m2": 0.131, "over_the_bulk's": 12.8, "quanta_with_the_chemical_potential_shifted_by_eV": {"-0.2": 3.64, "-0.1": 3.48, "+0.1": 3.98, "+0.2": 3.83}, "percent_in_the_up_spin": 54, "conductivity_over_the_bulk's_if_all_states_had_one_lifetime": 12.7}}, "density_of_states_at_the_chemical_potential_per_eV_and_atom_of_the_conductor": 0.727, "the_bulk's_density_of_states": 0.0739, "work_function_eV": 4.07, "excess_energy_eV_per_atom": 1.796, "excess_energy_per_nominal_surface_J_m2": 2.42, "moments_in_the_atoms'_spheres_muB": {"least": 0.0, "most": 0.07, "sum": 0.14}}, "PBEsol+SOC": {"lengths_scaled_by": 0.9988, "ballistic_conductance_along": {"[100]": {"in_quanta_of_2e2_over_h": 3.98, "per_area_of_the_cross_section_per_fOhm_m2": 1.85, "the_bulk's_per_fOhm_m2": 0.131, "over_the_bulk's": 14.1, "quanta_with_the_chemical_potential_shifted_by_eV": {"-0.2": 3.78, "-0.1": 3.71, "+0.1": 3.95, "+0.2": 3.36}, "conductivity_over_the_bulk's_if_all_states_had_one_lifetime": 14.0}}, "density_of_states_at_the_chemical_potential_per_eV_and_atom_of_the_conductor": 0.724, "the_bulk's_density_of_states": 0.073}}, "agreement_on_the_conductance_per_area": {"[100]": {"range_across_methods_as_percent_of_their_mean": 59, "it_is": "above the bulk's in every method"}}, "inside_the_wire": {"about": "In r²SCAN. The shares of the conductance along [100] weigh each state by its projections on the atoms' spheres, which favour d orbitals.", "a_bond_joins_atoms_of_the_ideal_cut_within_A": 3.13, "percent_of_the_bulk's_bonds_lost": 55, "mean_change_in_a_bond's_length_percent": 2.6, "widest_distance_across_between_nuclei_A": 3.4, "percent_of_atoms_that_lost_a_bond": 100, "percent_of_the_conductance_on_those": 100}, "structure_in_r²SCAN": {"repeat_A": [[3.2138, 0.0, 0.0]], "currents'_directions": {"[100]": [1.0, 0.0, 0.0]}, "atoms_A": [["W", 0.0, 2.428, 6.149], ["Si", 1.607, 3.55, 7.839], ["Si", 1.607, 3.55, 4.458], ["W", 0.0, 4.672, 6.149]], "their_moments_muB": [0.5, 0.05, 0.05, 0.5]}, "notes_on_the_results": {"doubts": ["The density hadn't fully settled in the relaxation's last step, so the structure and the moments that are listed with it are less sure.", "It has moments in r²SCAN, unlike the bulk in these runs. r²SCAN tends to overestimate a metal's moments, so they may be too large or spurious.", "The methods differ by over half on the largest moment, which is part of their spread.", "PBEsol's state has some spin, which PBEsol+SOC leaves out, so their difference needn't have the size, or even the sign, of spin–orbit coupling's own effect."]}, "run_times": ["r²SCAN relaxation of a bulk crystal, in VASP, 4 runs (1 to 3 atoms): 13 to 133 s each on 16 vCPUs (AMD EPYC, Intel Xeon).", "r²SCAN bands of a bulk crystal, in VASP (3 atoms): 1,541 s on 32 vCPUs (Intel Xeon).", "PBEsol relaxation of a bulk crystal, in VASP, 4 runs (1 to 3 atoms): 5 to 63 s each on 16 vCPUs (AMD EPYC, Intel Xeon).", "PBEsol bands of a bulk crystal, in VASP (3 atoms): 377 s on 32 vCPUs (Intel Xeon).", "RPBE relaxation of a bulk crystal, in VASP, 4 runs (1 to 3 atoms): 11 to 100 s each on 16 vCPUs (AMD EPYC, Intel Xeon).", "RPBE bands of a bulk crystal, in VASP (3 atoms): 729 s on 32 vCPUs (AMD EPYC).", "PBEsol bands with spin–orbit coupling of a bulk crystal, in VASP (3 atoms): 2,118 s on 32 vCPUs (Intel Xeon).", "PBEsol relaxation of a wire, in VASP, 2 runs (4 atoms): 72 to 75 s each on 16 vCPUs (AMD EPYC).", "r²SCAN relaxation of a wire, in VASP, 2 runs (4 atoms): 87 to 127 s each on 16 vCPUs (AMD EPYC, Intel Xeon).", "r²SCAN single point of a wire, in VASP, 5 runs (4 atoms): 68 to 203 s each on 16 vCPUs (AMD EPYC, Intel Xeon).", "r²SCAN bands of a wire, in VASP (4 atoms): 850 s on 16 vCPUs (AMD EPYC).", "r²SCAN single point of a bulk crystal, in VASP, 2 runs (1 to 3 atoms): 15 to 231 s each on 16 vCPUs (AMD EPYC).", "PBEsol bands of a wire, in VASP (4 atoms): 324 s on 16 vCPUs (AMD EPYC).", "PBEsol single point of a wire, in VASP (4 atoms): 31 s on 16 vCPUs (AMD EPYC).", "PBEsol single point of a bulk crystal, in VASP, 2 runs (1 to 3 atoms): 16 to 91 s each on 16 vCPUs (AMD EPYC, Intel Xeon).", "RPBE bands of a wire, in VASP (4 atoms): 237 s on 16 vCPUs (AMD EPYC).", "RPBE single point of a wire, in VASP (4 atoms): 27 s on 16 vCPUs (AMD EPYC).", "RPBE single point of a bulk crystal, in VASP, 2 runs (1 to 3 atoms): 11 to 87 s each on 16 vCPUs (Intel Xeon).", "PBEsol bands with spin–orbit coupling of a wire, in VASP (4 atoms): 531 s on 16 vCPUs (AMD EPYC)."]}